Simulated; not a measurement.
{"formula": "BaPb2Cl6", "space_group": "P-31m", "property": "electric field gradients and quadrupole couplings", "method": {"name": "r²SCAN+rVV10", "program": "dft", "known_error": "In our tests on 74 crystals, 83 quadrupole couplings of various elements lay typically 10% from the measured ones, and within 25% four times in five, though small ones can be far off."}, "notes": ["The gradients are for atoms at rest. Vzz is the tensor's principal value of largest size. A coupling is the size of eQVzz/h, for the isotope's tabulated quadrupole moment Q (Stone, IAEA, INDC(NDS)-0833, 2021).", "Spin–orbit coupling is left out, which can move the gradients at and beside Pb. In our tests it moved some heavy elements' by next to nothing, and Bi's in Bi₂Se₃ by over half.", "We haven't compared a gradient at Pb with measurement, so the known error doesn't cover it.", "The remaining notes are on the crystal's structure and ground state.", "Without spin–orbit coupling, the gap in r²SCAN+rVV10 of a halide of Tl or Pb is typically about 10% too narrow.", "With spin–orbit coupling a gap in r²SCAN+rVV10 is usually too narrow, so it needn't be nearer the real one than the gap without."], "structure": {"cell": {"a": 7.39, "c": 6.478}, "sites": [["Ba", "1a", 0, 0, 0], ["Pb", "2d", "1/3", "2/3", 0.5], ["Cl", "6k", 0.3505, 0, 0.2532]], "relaxed_in": "r²SCAN+rVV10", "starting_structure": "a calculated one from the Alexandria database"}, "values": {"sites": {"Ba": {"Vzz_1e21_V_per_m2": 2.81, "asymmetry": 0.0, "isotope": "137Ba", "quadrupole_coupling_size_MHz": 16.0, "highest_NQR_line_MHz": 8.02}, "Pb": {"Vzz_1e21_V_per_m2": 3.66, "asymmetry": 0.0}, "Cl": {"Vzz_1e21_V_per_m2": -5.56, "asymmetry": 0.11, "Vzz_axis": "at 84° to its shortest bond (to Pb)", "isotope": "35Cl", "quadrupole_coupling_size_MHz": 11.0, "highest_NQR_line_MHz": 5.51}}}, "ground_state": {"method": "r²SCAN+rVV10", "program": "dft", "energy_above_hull_meV_per_atom": 102, "magnetic_order": "none"}, "notes_on_the_results": {"notes": ["Among the atoms of Cl, Vzz lies along 3 different directions.", "By Löwdin's projections, Cl's p orbital along the axis of Vzz holds 1.92 electrons, and the two across it 1.79 each on average. These counts move charge from anions to cations, so they compare only between sites with like neighbours, and to about 0.03 electron. In our tests an imbalance of under 0.2 electron followed the gradient poorly."]}, "run_times": {"this_property": ["r²SCAN+rVV10 single point with electric field gradients (9 atoms, 150 k-points): 27 s on 4 vCPUs (Intel Xeon).", "r²SCAN+rVV10 single point (9 atoms, 150 k-points): 32 s on 4 vCPUs (Intel Xeon).", "Together these used 3.9 vCPU-minutes."]}}